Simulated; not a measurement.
{"formula": "RaBe2N2", "space_group": "I4/mcm", "property": "refractive index and optical absorption", "method": {"name": "r²SCAN by independent particles, moved to HSE06's gap, without excitons, local fields, phonons or spin–orbit coupling", "program": "dft", "known_error": "In our tests on 54 crystals with direct gaps over 1.2 eV, it missed the refractive index measured below the gap by 3% on average, while Abbe numbers were about a quarter too high, and absorption near the edge was often only half the measured."}, "notes": ["The onsets share the error of HSE06's gap. In our tests on 150 semiconductors to which it gave 1 to 4 eV, HSE06 missed the measured gap by 0.3 eV on average, and was up to about 1 eV too narrow in ionic ones.", "The remaining notes are on the crystal's structure and ground state.", "Nearly all the compounds of Ra from which the hull is built are copies of like elements' compounds, so a missing competing phase is likelier than usual.", "The gap in r²SCAN is typically 20 to 30% too narrow, by our tests."], "caution": "Some of these results are doubtful; see the notes after them.", "structure": {"cell": {"a": 5.671, "c": 8.864}, "sites": [["Ra", "4a", 0, 0, 0.25], ["Be", "8h", 0.1289, 0.6289, 0], ["N", "8h", 0.3346, 0.8346, 0]], "relaxed_in": "r²SCAN", "starting_structure": "a guess, made by putting other elements into another crystal's structure, with its cell estimated from like compounds, by learned potentials and a fit to DFT's volumes"}, "values": {"refractive_index_at_long_wavelengths": 2.23, "electronic_permittivity": 4.98, "refractive_index_at_589_nm": 2.37, "refractive_index_at_589_nm_by_polarisation": {"across c": 2.33, "along c": 2.46}, "birefringence_at_long_wavelengths": 0.116, "birefringence_at_589_nm": 0.129, "abbe_number": null, "onset_of_direct_absorption_at_1_per_μm_eV": 2.39, "onset_above_band_gap_eV": 0.58, "onset_of_direct_absorption_at_10_per_μm_eV": 3.02, "direct_absorption_at_589_nm_per_μm": 0.66, "efficiency_of_an_ideal_solar_cell_0.5_μm_thick_by_direct_absorption_percent": 15.2}, "ground_state": {"method": "r²SCAN", "program": "dft", "energy_above_hull_meV_per_atom": 0, "magnetic_order": "none"}, "notes_on_the_results": {"notes": ["Every transition is moved up by 0.57 eV, which makes the least direct gap 1.81 eV, as in HSE06. That is also its band gap.", "The transition across r²SCAN's least direct gap, at Γ, is forbidden or nearly so: its Kane energy 2|p|²/m is under 0.01 eV. The first transition at that point whose mean Kane energy is 1 eV or more lies 1.84 eV higher.", "Direct absorption that is under 1 per μm, but can still matter in a thick piece, begins at the least direct gap of 1.81 eV.", "Some polarisation reaches 1 per μm at 2.26 eV, and at 2.61 eV all of them do, a spread of 0.34 eV. By axis, it is first reached at 2.26 eV across c and 2.61 eV along c.", "Up to 9 eV, the mean ε₂, smoothed by 0.1 eV, has a peak of 5.7 at 8.2 eV.", "Light of 589 nm lies above the direct gap, so the index there is the real part of a complex one, which we haven't tested and which can change fast with the wavelength. The mean index rises by 0.0990 from 656 to 486 nm, for an Abbe number of 13.9, which doesn't count, since the crystal absorbs at or near those wavelengths.", "Sunlight (AM1.5G) offers 19.4 mA/cm² above the band gap of 1.81 eV, of which a film 500 nm thick on a mirror, with no reflection at its front, absorbs 11.1. With only the radiative loss of a perfect absorber with that gap, a film's efficiency would be 15.2%.", "Spin–orbit coupling, which is left out, narrows the least direct gap by 0.22 eV, and may move the onsets by as much. The absorption at 589 nm could then be much stronger."]}, "run_times": {"this_property": ["HSE06 single point with band energies (10 atoms, 5×5×5 k-mesh, bands at 6 k-points): 31 s on 16 vCPUs (Intel Xeon).", "r²SCAN single point with independent-particle optics, 2 runs (10 atoms, 5×5×5 k-mesh): 10 s (1 k-point for the optics, 24 empty bands) and 71 s (41 empty bands, k·p interpolation between the k-points) on 4 vCPUs (Intel Xeon).", "Together these used 14 vCPU-minutes."]}}